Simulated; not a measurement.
{"formula": "Ba4Pt2Au5", "space_group": "P2/m", "property": "Mössbauer parameters", "of": {"nucleus": "197Au"}, "method": {"name": "r²SCAN", "program": "dft", "known_error": "Those of linear gold(I) were 11 to 38% too small, and those of square-planar gold(III) up to 1.9 mm/s off, most of all where the measured one is near zero."}, "notes": ["Spin–orbit coupling is left out, which can move the gradients at and beside Pt and Au. In our tests it moved some heavy elements' by next to nothing, and Bi's in Bi₂Se₃ by over half.", "The line was fitted to shifts from −1.47 to +2.45 mm/s, so one outside that range may be further off."], "structure": {"cell": {"a": 7.705, "b": 4.381, "c": 9.397, "beta": 93.62}, "sites": [["Ba", "2m", 0.247, 0, 0.3859], ["Ba", "2m", 0.2852, 0, 0.8576], ["Pt", "2n", 0.4506, 0.5, 0.6324], ["Au", "1b", 0, 0.5, 0], ["Au", "2n", 0.0927, 0.5, 0.6326], ["Au", "2n", 0.3314, 0.5, 0.1301]], "relaxed_in": "r²SCAN", "starting_structure": "a calculated one from the Alexandria database"}, "values": {"sites": {"Au1": {"isomer_shift_mm_per_s": null, "quadrupole_splitting_mm_per_s": -4.43, "Vzz_1e21_V_per_m2": -40.9, "asymmetry": 0.36, "Vzz_axis": "towards a neighbouring Au"}, "Au2": {"isomer_shift_mm_per_s": null, "quadrupole_splitting_mm_per_s": 3.08, "Vzz_1e21_V_per_m2": 26.7, "asymmetry": 0.74, "Vzz_axis": "along b"}, "Au3": {"isomer_shift_mm_per_s": null, "quadrupole_splitting_mm_per_s": -4.63, "Vzz_1e21_V_per_m2": -42.7, "asymmetry": 0.38, "Vzz_axis": "towards a neighbouring Au"}}}, "ground_state": {"method": "r²SCAN", "program": "dft", "energy_above_hull_meV_per_atom": 68, "magnetic_order": "none"}, "notes_on_the_results": {"notes": ["The parameters are for atoms at rest. Velocities are for the γ ray of 77.3 keV. The splitting has the sign of eQVzz, for the ground level's tabulated quadrupole moment Q of +547 mb (Stone, IAEA, INDC(NDS)-0833, 2021). A site's number counts its element's sites in the structure's order.", "At Au1 the isomer shift comes out as +4.88 mm/s.", "At Au2 the isomer shift comes out as +6.68 mm/s.", "At Au3 the isomer shift comes out as +5.94 mm/s.", "By Löwdin's projections in the DFT code, Au1's d orbitals hold 9.75 electrons, and dxy + dx²−y² − (dxz + dyz)/2 − dz² is +0.05, with z along the axis of Vzz; Au2's d orbitals hold 9.73 electrons, and dxy + dx²−y² − (dxz + dyz)/2 − dz² is 0.00, with z along the axis of Vzz; Au3's d orbitals hold 9.71 electrons, and dxy + dx²−y² − (dxz + dyz)/2 − dz² is +0.06, with z along the axis of Vzz. These counts move charge from anions to cations, so they compare only between sites with like neighbours, and to about 0.03 electron. A positive imbalance makes Vzz more positive, but uneven p orbitals, which aren't counted, often outweigh it.", "The isomer shift is against a source in Pt, from the density at the nucleus by a straight line that is fitted to the measured shifts of 12 sites. It misses those by nearly a fifth of their range, so the shift isn't given as a value."]}, "run_times": {"this_property": ["r²SCAN single point with electric field gradients (11 atoms, 600 k-points): 24 s on 16 vCPUs (Intel Xeon).", "r²SCAN single point with electric field gradients on a coarser k-mesh as a check (11 atoms, 280 k-points): 50 s on 4 vCPUs (Intel Xeon).", "r²SCAN single point (11 atoms, 280 k-points): 18 s on 16 vCPUs (AMD EPYC).", "Together these used 15 vCPU-minutes."]}}